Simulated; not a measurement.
{"material": "amorphous B₀.₇Ga₀.₃O₁.₅ on monolayer MoS₂", "family": "amorphous insulators on monolayer channels", "design": {"channel": "MoS2", "host": "B", "guest": "Ga", "share": 0.3, "nitrogen": 0}, "what": "one periodic stack of amorphous B₀.₇Ga₀.₃O₁.₅ and monolayer MoS₂, with two interfaces", "formula": "Ga17Mo12B39H8O88S24", "method": "A stack is periodic, with one perfect trigonal prismatic sheet of 12 formula units between the two faces of a film of the insulator. The film was melted and quenched alone by the learned potential PET-MAD, with every mass set to 25 u, and four hydrogens on each face, which extra anions balance (two H₂O in an oxide). Restraints kept it within 21 Å, the anions apart, and each hydrogen on an anion near its face. That potential, with D3's dispersion, laid the sheet on the film and set the stack's height. Then r²SCAN+rVV10 relaxed its atoms for up to about eight steps at Γ, and r²SCAN at one other k-point lined up the sheet and the film's middle by the potentials at their atoms. The insulator's edges are medians over 6 cells of the glass alone, which PET-MAD quenched and r²SCAN relaxed. They are from PBE0 with 1/ε∞ of exact exchange, in one snapshot of PET-MAD's zero-point and 300 K vibrations. The sheet is cut from the 2H crystal, as r²SCAN+rVV10 relaxes that. Its edges are the free sheet's in HSE06, each moved as spin–orbit coupling moves r²SCAN's. The code is our DFT code, but for the crystal, the spin–orbit shifts and the glass's ε∞, which are VASP's.", "check_against_measurements": {"summary": "This method failed its check, against 20 barriers for holes by photoemission on MoS₂ and WS₂ of one or more layers. A change of insulator was 1.31 eV off (root mean square), where 0.5 was allowed and predicting no change gives 1.28. The values were 1.0 eV off, and the worst, one each of TiO₂ and ZnO, 2.5 eV. Three changes of channel on silica were 0.95 eV off, against 0.57. Six conduction edges by internal photoemission were from 0.4 eV too low to 1.4 eV too high. These figures are from before hydrogen was tethered to the anions in the melt. The channel's gap, which the barrier for electrons subtracts, is unchecked, as are the density, the permittivity and the bonds.", "properties": {}}, "caveats": ["The barriers rest on the dipoles of the film's faces, which the potential and the assumed amount of hydrogen set, and the standard errors leave that out. The potential feels no long-range field, and nothing keeps a film unpolarised. So a stack's barriers are for the film's middle, between faces whose own can differ by 2 eV. An insulator that is grown on a sheet may meet it quite differently, and its screening of the sheet's gap isn't included.", "A stack has a gap if r²SCAN gives it over 0.3 eV at its one k-point. The others are averaged in, and the mean is unsound if they are the majority.", "By our own rule, a cell is partly crystallised if its cations' strongest Bragg peak is over half a perfect crystal's. Glassy ones have 0.15 to 0.4 of it, and some lie between.", "The hybrid's gaps of these glasses can miss those of real films by about 2 eV either way. Silica's is 9.9 eV against a measured 8.9 (Afanas'ev and Stesmans, 2000).", "The quick quench leaves defects in some films, such as molecules of water, or silicon with under four anions."], "this_stack": {"electron_barrier_ev": 1.908, "hole_barrier_ev": 4.007, "r2scan_gap_at_one_k_point_ev": 2.141}, "mean_of_all_stacks": {"electron_barrier_ev": 2.111, "hole_barrier_ev": 3.804, "percent_with_a_gap": 93.75}, "partly_crystallised": false, "strongest_bragg_peak_of_the_cations": 0.217, "closest_pair_across_without_hydrogen": {"atoms": "S–O", "angstrom": 3.04}, "hydrogens_on_no_anion": 0, "oxygens_with_two_or_more_hydrogens": 2, "quench_ps": 15.0, "structure_from_learned_potential": {"lattice_angstrom": [[11.0, 0.0, 0.0], [-5.5, 9.526, 0.0], [0.0, 0.0, 27.289]], "sites_fractional": [["Mo", 0.1535, 0.6644, 0.0584], ["S", 0.821, 0.3309, 0.0019], ["S", 0.8207, 0.3312, 0.1159], ["Mo", 0.3201, 0.9978, 0.0584], ["S", 0.9868, 0.6643, 0.0018], ["S", 0.9875, 0.6644, 0.1156], ["Mo", 0.1534, 0.1636, 0.0589], ["S", 0.8212, 0.8315, 0.0018], ["S", 0.82, 0.8308, 0.1155], ["Mo", 0.3194, 0.4967, 0.0585], ["S", 0.9875, 0.1645, 0.002], ["S", 0.9871, 0.1644, 0.116], ["Mo", 0.4871, 0.8323, 0.0575], ["S", 0.1528, 0.4966, 0.0017], ["S", 0.1536, 0.498, 0.1156], ["Mo", 0.487, 0.3301, 0.0586], ["S", 0.1533, 0.9976, 0.0018], ["S", 0.1542, 0.9978, 0.1157], ["Mo", 0.6537, 0.6641, 0.0583], ["S", 0.3198, 0.3298, 0.0017], ["S", 0.3205, 0.3311, 0.1157], ["Mo", 0.8207, 0.9982, 0.0588], ["S", 0.4858, 0.6627, 0.0015], ["S", 0.4861, 0.6665, 0.1143], ["Mo", 0.6542, 0.165, 0.0589], ["S", 0.3195, 0.8313, 0.001], ["S", 0.3214, 0.8319, 0.1149], ["Mo", 0.8214, 0.4974, 0.0586], ["S", 0.4877, 0.1642, 0.0017], ["S", 0.4867, 0.164, 0.1156], ["Mo", 0.9877, 0.8309, 0.0589], ["S", 0.6544, 0.4972, 0.0017], ["S", 0.6546, 0.4973, 0.115], ["Mo", 0.9866, 0.3304, 0.0589], ["S", 0.6555, 0.0004, 0.0017], ["S", 0.653, 0.9974, 0.1156], ["B", 0.9352, 0.274, 0.4536], ["O", 0.3875, 0.2014, 0.6626], ["B", 0.2972, 0.086, 0.4131], ["O", 0.8543, 0.6118, 0.6194], ["B", 0.9065, 0.5432, 0.5287], ["O", 0.5081, 0.9878, 0.5424], ["Ga", 0.6091, 0.1813, 0.6324], ["O", 0.9435, 0.8848, 0.3942], ["Ga", 0.5589, 0.6585, 0.5012], ["O", 0.3694, 0.3816, 0.4115], ["O", 0.1282, 0.3734, 0.5707], ["O", 0.5789, 0.9189, 0.2934], ["O", 0.024, 0.3184, 0.493], ["B", 0.3969, 0.3293, 0.7703], ["O", 0.5627, 0.4904, 0.6345], ["B", 0.3547, 0.5366, 0.319], ["O", 0.8978, 0.6502, 0.4448], ["O", 0.8412, 0.8325, 0.8714], ["O", 0.5237, 0.4104, 0.3469], ["Ga", 0.2001, 0.9003, 0.495], ["B", 0.447, 0.8773, 0.6536], ["B", 0.543, 0.5932, 0.2546], ["O", 0.7721, 0.6058, 0.7253], ["O", 0.3947, 0.3969, 0.8127], ["Ga", 0.4492, 0.5782, 0.8053], ["B", 0.681, 0.0129, 0.2683], ["Ga", 0.0283, 0.018, 0.7256], ["O", 0.7778, 0.7662, 0.48], ["O", 0.6569, 0.7263, 0.6083], ["O", 0.0055, 0.5405, 0.5569], ["O", 0.2361, 0.8068, 0.2312], ["O", 0.2709, 0.758, 0.3111], ["O", 0.3228, 0.0482, 0.5361], ["B", 0.6377, 0.8407, 0.612], ["B", 0.2711, 0.8202, 0.3539], ["O", 0.8806, 0.6582, 0.5349], ["O", 0.3154, 0.7757, 0.679], ["B", 0.723, 0.6867, 0.3241], ["O", 0.4017, 0.2891, 0.4854], ["O", 0.5265, 0.202, 0.5733], ["O", 0.4016, 0.8794, 0.3801], ["Ga", 0.7512, 0.8214, 0.4166], ["B", 0.5218, 0.7334, 0.8894], ["O", 0.0612, 0.5951, 0.2663], ["Ga", 0.3847, 0.3689, 0.6653], ["O", 0.5258, 0.7874, 0.5322], ["O", 0.429, 0.8569, 0.4665], ["B", 0.0042, 0.244, 0.7313], ["B", 0.0324, 0.9283, 0.6317], ["O", 0.6374, 0.947, 0.7522], ["O", 0.8027, 0.6007, 0.8097], ["O", 0.98, 0.3003, 0.2937], ["O", 0.4334, 0.7287, 0.7695], ["O", 0.7454, 0.9666, 0.6001], ["B", 0.4527, 0.0702, 0.5491], ["B", 0.2664, 0.0806, 0.6678], ["O", 0.101, 0.553, 0.6748], ["O", 0.169, 0.0715, 0.4163], ["O", 0.7716, 0.1953, 0.6137], ["O", 0.023, 0.7436, 0.8795], ["O", 0.6818, 0.1707, 0.7319], ["Ga", 0.9531, 0.4519, 0.3071], ["B", 0.7753, 0.5347, 0.7657], ["O", 0.4025, 0.1891, 0.3862], ["O", 0.4139, 0.551, 0.2737], ["O", 0.1056, 0.2117, 0.7232], ["B", 0.4315, 0.3249, 0.38], ["O", 0.5539, 0.6894, 0.435], ["O", 0.192, 0.7475, 0.5225], ["O", 0.2367, 0.4246, 0.3344], ["Ga", 0.9789, 0.7256, 0.3808], ["O", 0.9761, 0.9232, 0.7809], ["O", 0.4192, 0.6298, 0.8674], ["O", 0.8112, 0.6394, 0.3429], ["O", 0.5485, 0.584, 0.2049], ["Ga", 0.3599, 0.5717, 0.4187], ["O", 0.7512, 0.3976, 0.7628], ["O", 0.1776, 0.0077, 0.6308], ["O", 0.0054, 0.5521, 0.3698], ["O", 0.6892, 0.9547, 0.4012], ["O", 0.0172, 0.3734, 0.7343], ["B", 0.3158, 0.0604, 0.7552], ["B", 0.6932, 0.0665, 0.4271], ["O", 0.6958, 0.775, 0.3497], ["Ga", 0.7269, 0.5265, 0.6662], ["O", 0.3619, 0.4887, 0.4823], ["O", 0.9774, 0.8494, 0.5897], ["B", 0.0932, 0.5141, 0.7235], ["O", 0.0288, 0.8751, 0.4873], ["O", 0.6383, 0.742, 0.7901], ["B", 0.0656, 0.4967, 0.4024], ["B", 0.4838, 0.8724, 0.5123], ["B", 0.71, 0.3054, 0.7253], ["O", 0.5183, 0.8159, 0.6377], ["O", 0.5761, 0.0776, 0.4286], ["B", 0.807, 0.1077, 0.5913], ["O", 0.2154, 0.6884, 0.6028], ["O", 0.3263, 0.9941, 0.4406], ["B", 0.0196, 0.2823, 0.541], ["O", 0.2755, 0.4375, 0.6418], ["B", 0.7347, 0.0858, 0.7423], ["O", 0.7781, 0.1006, 0.2428], ["O", 0.6279, 0.8348, 0.907], ["B", 0.2049, 0.6634, 0.651], ["O", 0.9727, 0.3564, 0.4127], ["O", 0.1957, 0.5745, 0.42], ["B", 0.2243, 0.3647, 0.599], ["Ga", 0.2995, 0.7843, 0.7495], ["O", 0.0246, 0.1134, 0.3612], ["O", 0.9157, 0.1575, 0.5587], ["O", 0.172, 0.1759, 0.2669], ["Ga", 0.1096, 0.2464, 0.3131], ["Ga", 0.8252, 0.7765, 0.804], ["B", 0.9016, 0.7561, 0.485], ["Ga", 0.3873, 0.2488, 0.5492], ["B", 0.0475, 0.0274, 0.3888], ["O", 0.6671, 0.6384, 0.2791], ["O", 0.1487, 0.6118, 0.7597], ["Ga", 0.6986, 0.4312, 0.3502], ["O", 0.4338, 0.4112, 0.7296], ["B", 0.3754, 0.3813, 0.463], ["O", 0.5559, 0.5388, 0.5504], ["O", 0.7203, 0.4187, 0.4165], ["B", 0.9, 0.7103, 0.5847], ["Ga", 0.5478, 0.8366, 0.3535], ["B", 0.8096, 0.5005, 0.4496], ["O", 0.3748, 0.1922, 0.7745], ["O", 0.165, 0.8395, 0.3695], ["O", 0.3386, 0.956, 0.7713], ["O", 0.4175, 0.6437, 0.3536], ["O", 0.8314, 0.4494, 0.4934], ["O", 0.8718, 0.1239, 0.7404], ["B", 0.1385, 0.6588, 0.56], ["B", 0.5868, 0.5879, 0.5962], ["B", 0.579, 0.8163, 0.7695], ["O", 0.4738, 0.0089, 0.6546], ["O", 0.2758, 0.2761, 0.5879], ["O", 0.8115, 0.1491, 0.4537], ["O", 0.9523, 0.9285, 0.6685], ["B", 0.1836, 0.7159, 0.2701], ["O", 0.7656, 0.3646, 0.3062], ["O", 0.6829, 0.3366, 0.6781], ["O", 0.2178, 0.0251, 0.7156], ["B", 0.439, 0.9555, 0.4297], ["H", 0.6433, 0.6176, 0.1942], ["H", 0.2441, 0.2507, 0.2478], ["H", 0.1711, 0.7722, 0.2043], ["H", 0.8995, 0.2278, 0.2742], ["H", 0.1021, 0.8137, 0.8613], ["H", 0.7649, 0.8342, 0.891], ["H", 0.9017, 0.8043, 0.8887], ["H", 0.9698, 0.668, 0.8564]]}, "structure_after_r2scan": {"lattice_angstrom": [[11.0, 0.0, 0.0], [-5.5, 9.526, 0.0], [0.0, 0.0, 27.289]], "sites_fractional": [["Mo", 0.147, 0.6669, 0.0566], ["S", 0.8135, 0.3332, 0.9997], ["S", 0.8137, 0.3339, 0.1143], ["Mo", 0.3133, 0.0004, 0.0565], ["S", 0.9802, 0.6668, 0.9996], ["S", 0.9808, 0.6671, 0.114], ["Mo", 0.1464, 0.1668, 0.0568], ["S", 0.8138, 0.8342, 0.9996], ["S", 0.8129, 0.8331, 0.114], ["Mo", 0.313, 0.4999, 0.0569], ["S", 0.9797, 0.1669, 0.9997], ["S", 0.98, 0.1668, 0.1142], ["Mo", 0.4804, 0.8343, 0.0562], ["S", 0.1464, 0.4997, 0.9996], ["S", 0.1469, 0.5005, 0.1142], ["Mo", 0.4795, 0.3333, 0.0567], ["S", 0.1462, 0.0001, 0.9994], ["S", 0.1468, 0.0001, 0.1139], ["Mo", 0.6466, 0.6672, 0.0564], ["S", 0.3129, 0.3333, 0.9995], ["S", 0.313, 0.3332, 0.1141], ["Mo", 0.8132, 0.0005, 0.057], ["S", 0.4787, 0.6658, 0.9995], ["S", 0.4801, 0.6681, 0.1135], ["Mo", 0.6467, 0.1673, 0.0572], ["S", 0.3133, 0.8337, 0.9991], ["S", 0.3141, 0.8341, 0.1134], ["Mo", 0.8144, 0.5002, 0.0566], ["S", 0.4804, 0.1672, 0.9995], ["S", 0.4791, 0.1667, 0.1141], ["Mo", 0.98, 0.8334, 0.0568], ["S", 0.647, 0.5, 0.9994], ["S", 0.648, 0.5003, 0.1129], ["Mo", 0.98, 0.3334, 0.057], ["S", 0.6476, 0.0024, 0.9999], ["S", 0.6461, 0.9999, 0.1142], ["B", 0.9389, 0.2734, 0.4514], ["O", 0.4171, 0.2013, 0.6614], ["B", 0.2955, 0.0846, 0.4129], ["O", 0.8871, 0.6338, 0.6361], ["B", 0.9068, 0.5373, 0.5338], ["O", 0.5217, 0.9939, 0.5398], ["Ga", 0.5856, 0.1827, 0.6386], ["O", 0.9424, 0.8828, 0.392], ["Ga", 0.5315, 0.6432, 0.5022], ["O", 0.3578, 0.3779, 0.4125], ["O", 0.1274, 0.3517, 0.5697], ["O", 0.5777, 0.9235, 0.2913], ["O", 0.0278, 0.3122, 0.491], ["B", 0.4087, 0.33, 0.7678], ["O", 0.5784, 0.4969, 0.6336], ["B", 0.3476, 0.5371, 0.3204], ["O", 0.9106, 0.6611, 0.4433], ["O", 0.8563, 0.8592, 0.8684], ["O", 0.5214, 0.4152, 0.3502], ["Ga", 0.2072, 0.8862, 0.4936], ["B", 0.4485, 0.8709, 0.6542], ["B", 0.5253, 0.5682, 0.2551], ["O", 0.7566, 0.6043, 0.7316], ["O", 0.4152, 0.4049, 0.8095], ["Ga", 0.4602, 0.5837, 0.8068], ["B", 0.6839, 0.0149, 0.267], ["Ga", 0.042, 0.0237, 0.7218], ["O", 0.7938, 0.7816, 0.4753], ["O", 0.6676, 0.732, 0.6065], ["O", 0.0108, 0.5306, 0.5594], ["O", 0.2313, 0.8014, 0.2308], ["O", 0.268, 0.7524, 0.3104], ["O", 0.3253, 0.036, 0.5352], ["B", 0.6473, 0.8459, 0.6111], ["B", 0.2714, 0.8209, 0.352], ["O", 0.8627, 0.6274, 0.5492], ["O", 0.3213, 0.7623, 0.6796], ["B", 0.7158, 0.6821, 0.3219], ["O", 0.3702, 0.2731, 0.4866], ["O", 0.5243, 0.1997, 0.5725], ["O", 0.4025, 0.8816, 0.3781], ["Ga", 0.742, 0.8149, 0.4144], ["B", 0.5301, 0.738, 0.89], ["O", 0.0522, 0.5935, 0.2675], ["Ga", 0.3968, 0.3689, 0.66], ["O", 0.5183, 0.7831, 0.5319], ["O", 0.4297, 0.8585, 0.4652], ["B", 0.002, 0.2417, 0.7312], ["B", 0.0608, 0.9291, 0.6289], ["O", 0.6335, 0.9484, 0.7514], ["O", 0.8127, 0.6122, 0.814], ["O", 0.9786, 0.2999, 0.2939], ["O", 0.4365, 0.7283, 0.7708], ["O", 0.7518, 0.9725, 0.5975], ["B", 0.46, 0.0694, 0.5481], ["B", 0.2924, 0.0782, 0.6669], ["O", 0.1065, 0.5416, 0.6749], ["O", 0.1667, 0.068, 0.4149], ["O", 0.7439, 0.179, 0.6238], ["O", 0.0307, 0.7655, 0.8831], ["O", 0.6848, 0.1773, 0.7381], ["Ga", 0.9468, 0.4481, 0.3077], ["B", 0.7769, 0.5402, 0.7711], ["O", 0.4031, 0.1922, 0.3882], ["O", 0.4003, 0.541, 0.2749], ["O", 0.1065, 0.214, 0.7223], ["B", 0.4271, 0.3259, 0.382], ["O", 0.5497, 0.6777, 0.436], ["O", 0.1958, 0.7349, 0.5225], ["O", 0.2285, 0.4312, 0.3389], ["Ga", 0.9798, 0.726, 0.3763], ["O", 0.9852, 0.9213, 0.7752], ["O", 0.4308, 0.628, 0.8692], ["O", 0.8074, 0.6383, 0.3407], ["O", 0.5189, 0.5284, 0.2077], ["Ga", 0.3541, 0.5685, 0.417], ["O", 0.7602, 0.4061, 0.7681], ["O", 0.2073, 0.0051, 0.6296], ["O", 0.0025, 0.5535, 0.3697], ["O", 0.6836, 0.9497, 0.4004], ["O", 0.0151, 0.3707, 0.7371], ["B", 0.3288, 0.0633, 0.7554], ["B", 0.6936, 0.066, 0.4253], ["O", 0.6917, 0.7734, 0.3474], ["Ga", 0.734, 0.5318, 0.6713], ["O", 0.3459, 0.483, 0.4831], ["O", 0.0069, 0.8413, 0.5894], ["B", 0.0938, 0.51, 0.7244], ["O", 0.0408, 0.876, 0.489], ["O", 0.6458, 0.7507, 0.7907], ["B", 0.0664, 0.5011, 0.4021], ["B", 0.4866, 0.8742, 0.511], ["B", 0.7164, 0.3128, 0.7305], ["O", 0.5286, 0.8197, 0.6375], ["O", 0.5774, 0.0791, 0.4268], ["B", 0.7899, 0.1128, 0.5941], ["O", 0.225, 0.6786, 0.6028], ["O", 0.3262, 0.9919, 0.4392], ["B", 0.0112, 0.2806, 0.54], ["O", 0.287, 0.4441, 0.639], ["B", 0.7341, 0.0874, 0.7426], ["O", 0.7853, 0.1012, 0.2427], ["O", 0.6346, 0.847, 0.9041], ["B", 0.2115, 0.6509, 0.651], ["O", 0.978, 0.3593, 0.4112], ["O", 0.1962, 0.5835, 0.4197], ["B", 0.2273, 0.3591, 0.5995], ["Ga", 0.302, 0.7807, 0.7492], ["O", 0.0151, 0.1174, 0.3667], ["O", 0.8864, 0.1838, 0.5582], ["O", 0.1819, 0.1749, 0.2802], ["Ga", 0.1052, 0.2492, 0.3189], ["Ga", 0.834, 0.7865, 0.8035], ["B", 0.916, 0.7785, 0.4727], ["Ga", 0.3722, 0.2271, 0.5489], ["B", 0.043, 0.0263, 0.3892], ["O", 0.6539, 0.6277, 0.2781], ["O", 0.1476, 0.6116, 0.7595], ["Ga", 0.6954, 0.4324, 0.3528], ["O", 0.4324, 0.4001, 0.725], ["B", 0.3545, 0.3721, 0.4641], ["O", 0.5473, 0.5378, 0.5511], ["O", 0.7214, 0.4315, 0.4192], ["B", 0.9151, 0.7015, 0.593], ["Ga", 0.5465, 0.8385, 0.3505], ["B", 0.8183, 0.5113, 0.451], ["O", 0.3896, 0.1943, 0.7751], ["O", 0.1664, 0.8423, 0.3671], ["O", 0.344, 0.9538, 0.7709], ["O", 0.4179, 0.6468, 0.3536], ["O", 0.8462, 0.4595, 0.4928], ["O", 0.8695, 0.1202, 0.7376], ["B", 0.1435, 0.6473, 0.5606], ["B", 0.5955, 0.5931, 0.5954], ["B", 0.5819, 0.8196, 0.7698], ["O", 0.4617, 0.9971, 0.6568], ["O", 0.2845, 0.2692, 0.5947], ["O", 0.8142, 0.1498, 0.4501], ["O", 0.9806, 0.9442, 0.6625], ["B", 0.1779, 0.7116, 0.2697], ["O", 0.7592, 0.3592, 0.3098], ["O", 0.6895, 0.3438, 0.6837], ["O", 0.2361, 0.0355, 0.7145], ["B", 0.4405, 0.9569, 0.4277], ["H", 0.6088, 0.5468, 0.1956], ["H", 0.2454, 0.2402, 0.2563], ["H", 0.1673, 0.7681, 0.2035], ["H", 0.9013, 0.226, 0.2732], ["H", 0.1125, 0.8262, 0.864], ["H", 0.7778, 0.8571, 0.8878], ["H", 0.918, 0.8332, 0.8865], ["H", 0.9758, 0.6831, 0.8628]]}, "definitions": "The barrier for holes is the channel's valence edge less the insulator's, and that for electrons is the insulator's conduction edge less the channel's. By our own rule, the glass's valence edge passes over one filled level for every 20 anions, which in oxides usually puts it 0.2 to 0.7 eV under the highest, and with nitrogen can put it further. Its conduction edge passes over up to as many empty levels that are spread over fewer than ten atoms.", "run_times": ["r²SCAN and HSE06 on the channel in our DFT code, 2 runs (3 to 12 atoms): 8 to 30 s each on 16 vCPUs (AMD EPYC, Intel Xeon).", "melt, quench and vibrations of the glass with PET-MAD, 6 runs (125 atoms): 2,180 to 3,093 s each on 4 vCPUs (AMD EPYC).", "r²SCAN relaxation of the glass in our DFT code, 6 runs (125 atoms): 155 to 1,099 s each on 16 vCPUs (AMD EPYC, Intel Xeon).", "levels of the glass in our DFT code, once with HSE06 and twice with dielectric-dependent PBE0, 6 runs (125 atoms): 284 to 524 s each on 16 vCPUs (AMD EPYC).", "melt and quench of the film with PET-MAD, 16 runs (152 atoms): 1,976 to 7,142 s each on 4 vCPUs (AMD EPYC).", "relaxation of the sheet on the film with PET-MAD and D3, 16 runs (188 atoms): 478 to 788 s each on 4 vCPUs (AMD EPYC, Intel Xeon).", "r²SCAN+rVV10 relaxation of the stack in our DFT code, 16 runs (188 atoms): 61 to 130 s each on 16 vCPUs (AMD EPYC)."]}